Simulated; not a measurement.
{"title": "H₂O breaking the Si–O back bond of (*O)₃Si(CH₃), on α-cristobalite SiO₂(101) with 4.9 Si–CH₃ per nm²", "sort": "cleavage of a back bond", "process": "chemical etching, by neutral molecules or atoms in a vacuum, with no ions, light or solvent", "equation": "(*O)₃Si(CH₃) + H₂O(g) → (*O)₂Si(CH₃)(OH) + *OH", "notation": "A star marks an atom that is bound to the rest of the solid, a dot a dangling bond, and (g) one molecule or atom in the gas.", "surface": "α-cristobalite SiO₂(101) with 4.9 Si–CH₃ per nm².", "molecules": ["H₂O, water"], "series": [{"series": "A molecule breaks one of a surface atom's bonds (the proton's relay: none; the surface: α-cristobalite SiO₂(101) with 4.9 Si–CH₃ per nm²; the site: 1; the bond: to *O (a back bond); the atom's end groups: (CH₃); the atom's bonds to the solid: 3)", "what_changes": "the etchant", "here": "H₂O"}, {"series": "A molecule breaks one of a surface atom's bonds (the etchant: H₂O; the proton's relay: none; the atom's end groups: (CH₃); the atom's bonds to the solid: 3; the kind of bond: one to the solid)", "what_changes": "the surface and its site", "here": "α-cristobalite SiO₂(101) with 4.9 Si–CH₃ per nm²; site 1; (*O)₃Si(CH₃); bond to *O (a back bond)"}], "method": {"slab": "The slab was cut from the bulk crystal, with two sheets of tetrahedra. Its lowest layers are held at the bulk's places, and their cut bonds are capped with H. Its top was annealed with the learned potential PET-MAD-S 1.6, and r²SCAN+rVV10 then chose among several forms. For this record DFT relaxed all but the 40 held atoms of the slab's 128 (Si₃₂C₈H₃₂O₅₆), in a periodic cell of 12.86 by 12.86 Å at 99° (1.63 nm²) that is 25 Å high. The cell's sides and the held atoms' places were set beforehand, with our DFT code, another plane-wave PAW code.", "dft": "Plane-wave PAW DFT in VASP 6.6.1, with a cutoff of 500 eV, the Γ point alone, Gaussian smearing of 0.01 eV and a dipole correction. Each gas is one molecule in a box, at the same cutoff. The PAW datasets are VASP's C_GW_new, H_GW, O_GW_new and Si, whose projectors are applied in real space on slabs. Structures were converged on r²SCAN+rVV10's own forces, to 0.03 eV/Å unless a doubt says otherwise, by our optimiser, in which a learned potential only chooses the next point. Each energy is then a single point from a fresh start, with its total moment held at a whole number. Where a closed shell on a slab had orbitals that polarise easily, or a narrow gap, a start with opposed moments was tried too, and a triplet if that won, if the gap was narrow or, in r²SCAN+rVV10, if one atom had filled and empty levels close together. A molecule with a small gap was tried at other total moments. Other methods began from r²SCAN+rVV10's moments, and on a slab kept an open shell's total. The lowest state is given, and that search can miss a lower one. The values in HSE06-D3(BJ), rev-vdW-DF2 and RPBE are such single points on r²SCAN+rVV10's structures, and not those methods' own minima or saddles. RPBE has no dispersion term, so can put a state that dispersion binds, as it does a large adsorbed molecule, far too high. Short launches in RPBE start each run, seed its spins, and print the charges of r²SCAN+rVV10's orbitals, which they then hold still. Their energies and forces, of which VASP can warn, aren't used. HSE06's exact exchange is on VASP's coarser grid (PRECFOCK = Fast), which by an estimate puts about 1% of such cases off by 0.02 to 0.05 eV, or over 10% of a small value.", "search": "Paths were searched with the potential PET-MAD (PET-MAD-S 1.6, learned from r²SCAN without spin), with D3(BJ) added. From 3 choices of reacting atoms it relaxed 109 poses with the bonds half made, tried to climb from 16 of them to saddles, and drove the bonds from 10 other starts, and found 23 paths, repeats included. 6 of the lowest paths were then tried in DFT. The record gives one that runs downhill from the gas if there is one, and otherwise the lowest, preferring those without side reactions. Each saddle has a negative curvature in DFT, and was followed down on both sides. A lower path, or another reaction altogether, may exist. Any barrier between the gas and the path's start wasn't searched for in DFT. Beside those counts, a second search from 33 new starts, with another learned potential, offered DFT two further paths. The path that is given came from it. The lowest product was also sought by a second search, from new starts.", "clusters": "A value “on a cluster” is the slab's in HSE06-D3(BJ), plus the named method's less HSE06-D3(BJ)'s on CH10O4Si2, which is cut from each structure around the reacting atoms, with H on its 5 cut bonds. A gas is its own cluster. Those runs are PySCF's, all-electron and scalar-relativistic (X2C), with density fitting and no counterpoise correction. The functionals are in x2c-TZVPPall with added diffuse functions, and the VV10 and rVV10 terms are evaluated on densities that were converged without them. CCSD(T) is on restricted Hartree–Fock orbitals in x2c-TZVPPall, with a frozen core, and without the empty natural orbitals that MP2 and HSE06 hardly fill. MP2 adds those orbitals and the step to x2c-QZVPPall with diffuse functions, without extrapolating. Whatever the cluster leaves out, such as most of a molecule's binding by dispersion, stays the hybrid's. As a test of the cut, the change from r²SCAN+rVV10 to HSE06-D3(BJ) in the barrier differs by 0.03 eV between cluster and slab, or 2% of that value. In six steps of deposition, ωB97M-V's values on a cluster lay a mean 0.07 eV (6%) from its values on the whole slab in our DFT code, mostly binding more, and 0.19 eV (25%) for one adsorption.", "zero_point_terms": "They are harmonic, from the vibrations of 12 atoms at and around the reacting bonds, with all the others held. DFT's are from central differences of 0.03 Å, which soften the turning of an X–H, so that a free H₂'s or HF's reads up to about 200i cm⁻¹. "}, "known_errors": ["Where 17 saddles from the same search were set against experiments, mostly for small molecules on silicon and metals, r²SCAN+rVV10's energy from the gas was off by 0.38 eV on average (70% of their mean size), and too low in 16. Against seven measured activation energies of eliminations from silanes, halodisilanes and germanes in the gas, r²SCAN+rVV10 with zero-point terms was off by 0.18 eV on average (8%), and missed our mark on the changes between like reactions (0.28 eV off, or about 100% of their mean size). On those molecules ωB97M-V (7%) and CCSD(T) (5%) met our marks. The highest step of one atom's removal didn't predict the measured activation energies of eight whole etches of Si and SiO₂, and missed our mark. Three of those, all by halogens or their atoms, had a stage for which no path to a stable product was found, and the other five were off by 0.8 eV on average (about 80%). These checks, and any counts of repeated searches, are from calculations in our DFT code, another code. The quickest 26 of 28 steps that were searched afresh in both codes had the same sort of outcome, though in one a search found only a part of the path. Their r²SCAN+rVV10 barriers and other energies differed by a mean 0.018 eV (under 2%), and by at most 0.05 eV but for two reaction energies (0.13 and 0.28 eV), whose searches probably found different products. The other 2 weren't compared.", "In a random 44 steps with a whole barrier, a harder search from another seed moved that by a mean 0.04 eV (3%), and lowered no highest saddle by over 0.05 eV, but in two it found only a barrier 0.3 or 0.5 eV (5 or 48%) higher. Of eight with a partial or stray path, it lowered one by 1.05 eV (75% of those barriers' mean). Of 11 with no barrier, it gave a saddle in one. ", "Energies are electronic ones, extrapolated to no smearing, with no zero-point, thermal or entropy terms and no spin–orbit coupling. They hold for this slab and coverage, and the slab's size wasn't varied for this case."], "doubts": ["Some of these results are doubtful; see the notes after them."], "reacting_bonds": {"mechanism_searched": "The reacting Si atom gains OH, and the O atom from which it parts gains H.", "site_and_mechanism": "directly", "bonds_to_form": ["Si81–O129", "O85–H130"], "bonds_to_break": ["O129–H130", "Si81–O85"]}, "outcome": "One saddle was found on the path.", "values": [{"quantity": "barrier", "definition": "The energy of the saddle less that of the adsorbed complex. The path itself starts 0.09 eV above the latter, and no barrier between those two was calculated.", "eV": {"r²SCAN+rVV10": 1.83, "CCSD(T) on a cluster": 1.93, "HSE06-D3(BJ)": 1.85, "rev-vdW-DF2": 1.72, "RPBE": 1.85, "ωB97M-V on a cluster": 1.86}, "agreement": "The slab's 3 methods with dispersion span 0.13 eV, or 7% of r²SCAN+rVV10's value.", "zero_point_term_to_add_eV": {"r²SCAN+rVV10": -0.04}}, {"quantity": "saddle's energy from the gas", "definition": "The energy of the saddle less that of the reactants apart. It's negative where the saddle lies below the gas's level.", "eV": {"r²SCAN+rVV10": 1.42, "CCSD(T) on a cluster": 1.62, "HSE06-D3(BJ)": 1.52, "rev-vdW-DF2": 1.39, "RPBE": 1.96, "ωB97M-V on a cluster": 1.53}, "agreement": "The slab's 3 methods with dispersion agree on the sign, and span 0.13 eV, or 9% of r²SCAN+rVV10's value. RPBE, without dispersion, has the same sign as r²SCAN+rVV10.", "zero_point_term_to_add_eV": {"r²SCAN+rVV10": 0.05}}, {"quantity": "reverse barrier", "definition": "The energy of the saddle less that of the path's end.", "eV": {"r²SCAN+rVV10": 0.43, "CCSD(T) on a cluster": 0.47, "HSE06-D3(BJ)": 0.44, "rev-vdW-DF2": 0.29, "RPBE": 0.19, "ωB97M-V on a cluster": 0.43}, "agreement": "The slab's 3 methods with dispersion span 0.15 eV, or 35% of r²SCAN+rVV10's value.", "zero_point_term_to_add_eV": {"r²SCAN+rVV10": -0.06}}, {"quantity": "largest rise", "definition": "Each method's own largest rise from one state to a later one, between the reactants and the products, among the states that it calculated. In r²SCAN+rVV10 it's from the adsorbed complex to the saddle.", "eV": {"r²SCAN+rVV10": 1.83, "CCSD(T) on a cluster": 1.93, "HSE06-D3(BJ)": 1.85, "rev-vdW-DF2": 1.72, "RPBE": 1.96, "ωB97M-V on a cluster": 1.86}, "agreement": "The slab's 3 methods with dispersion span 0.13 eV, or 7% of r²SCAN+rVV10's value.", "zero_point_term_to_add_eV": {"r²SCAN+rVV10": -0.04}}, {"quantity": "adsorption energy", "definition": "The energy of the adsorbed complex less that of the reactants apart. It's negative where the gas binds, before it reacts. Only places near the reacting sites were searched.", "eV": {"r²SCAN+rVV10": -0.41, "CCSD(T) on a cluster": -0.31, "HSE06-D3(BJ)": -0.32, "rev-vdW-DF2": -0.33, "RPBE": 0.11, "ωB97M-V on a cluster": -0.33}, "agreement": "The slab's 3 methods with dispersion agree on the sign, and span 0.09 eV, or 22% of r²SCAN+rVV10's value. RPBE, without dispersion, has the opposite sign to r²SCAN+rVV10.", "zero_point_term_to_add_eV": {"r²SCAN+rVV10": 0.09}}, {"quantity": "reaction energy", "definition": "The energy of the path's end less that of the reactants apart. It's negative where the step releases energy. The product is the minimum in which this path ends, and may not be the lowest.", "eV": {"r²SCAN+rVV10": 1.0, "CCSD(T) on a cluster": 1.15, "HSE06-D3(BJ)": 1.08, "rev-vdW-DF2": 1.1, "RPBE": 1.77, "ωB97M-V on a cluster": 1.1}, "agreement": "The slab's 3 methods with dispersion agree on the sign, and span 0.10 eV, or 10% of r²SCAN+rVV10's value. RPBE, without dispersion, has the same sign as r²SCAN+rVV10.", "zero_point_term_to_add_eV": {"r²SCAN+rVV10": 0.11}}, {"quantity": "reaction energy to the lowest product found", "definition": "The same equation's energy, to the lowest product of a separate search over sites and conformers, which a learned potential proposed and DFT relaxed. No path to that product was calculated. This case's series take this value. Its route or site: directly. In it O57 is bonded to H130 and Si53; Si81 is bonded to O78, O129, O85 and C113; O129 is bonded to H131 and Si81; H130 is bonded to O57.", "eV": {"r²SCAN+rVV10": -0.1, "HSE06-D3(BJ)": 0.03, "rev-vdW-DF2": -0.02, "RPBE": 0.47}, "agreement": "The slab's 3 methods with dispersion lie on both sides of zero, and span 0.13 eV. RPBE, without dispersion, has the opposite sign to r²SCAN+rVV10."}], "rate_constants": {"about": "log₁₀ of rates in s⁻¹ over one saddle at one site, by harmonic transition-state theory. Each takes its method's energies, and r²SCAN+rVV10's quantum vibrations of the atoms that the zero-point terms cover, with those under 50 cm⁻¹ raised to that. The spread is that of the methods with dispersion. It isn't the whole error, since tunnelling, other paths, anharmonic motion and the other atoms' entropy are left out. None is given where a barrier is too low for the theory, or from a molecule that the method binds by under 3kT. They haven't been checked against measurements, and aren't rates of growth or etching.", "tables": [{"of": "From the gas over the saddle. It's for a free site and an ideal gas at 1 Torr, and holds while adsorbed molecules mostly desorb again. None is given where they would mostly fill the site.", "rates": [{"celsius": 25, "log10_per_second": {"r²SCAN+rVV10": -22.7, "CCSD(T) on a cluster": -25.9, "HSE06-D3(BJ)": -24.3, "rev-vdW-DF2": -22.1, "RPBE": -31.7, "ωB97M-V on a cluster": -24.5}, "spread_in_decades": 3.8}, {"celsius": 250, "log10_per_second": {"r²SCAN+rVV10": -12.2, "CCSD(T) on a cluster": -14.1, "HSE06-D3(BJ)": -13.2, "rev-vdW-DF2": -11.9, "RPBE": -17.4, "ωB97M-V on a cluster": -13.3}, "spread_in_decades": 2.2}, {"celsius": 600, "log10_per_second": {"r²SCAN+rVV10": -6.6, "CCSD(T) on a cluster": -7.7, "HSE06-D3(BJ)": -7.1, "rev-vdW-DF2": -6.4, "RPBE": -9.6, "ωB97M-V on a cluster": -7.2}, "spread_in_decades": 1.3}]}, {"of": "From the adsorbed complex over the saddle. The molecule can desorb instead, so this doesn't rank gases by how readily they react.", "rates": [{"celsius": 25, "log10_per_second": {"r²SCAN+rVV10": -18.5, "CCSD(T) on a cluster": -20.1, "HSE06-D3(BJ)": -18.8, "rev-vdW-DF2": -16.6, "RPBE": null, "ωB97M-V on a cluster": -19.0}, "spread_in_decades": 3.5}, {"celsius": 250, "log10_per_second": {"r²SCAN+rVV10": -5.6, "CCSD(T) on a cluster": -6.6, "HSE06-D3(BJ)": -5.8, "rev-vdW-DF2": -4.6, "RPBE": null, "ωB97M-V on a cluster": -5.9}, "spread_in_decades": 2.0}, {"celsius": 600, "log10_per_second": {"r²SCAN+rVV10": 1.2, "CCSD(T) on a cluster": null, "HSE06-D3(BJ)": 1.1, "rev-vdW-DF2": 1.8, "RPBE": null, "ωB97M-V on a cluster": 1.0}}]}, {"of": "Backwards from the path's end over the saddle.", "rates": [{"celsius": 25, "log10_per_second": {"r²SCAN+rVV10": 6.4, "CCSD(T) on a cluster": 5.7, "HSE06-D3(BJ)": 6.1, "rev-vdW-DF2": 8.7, "RPBE": 10.4, "ωB97M-V on a cluster": 6.3}, "spread_in_decades": 3.0}, {"celsius": 250, "log10_per_second": {"r²SCAN+rVV10": 9.0, "CCSD(T) on a cluster": 8.6, "HSE06-D3(BJ)": 8.9, "rev-vdW-DF2": 10.3, "RPBE": 11.3, "ωB97M-V on a cluster": 9.0}, "spread_in_decades": 1.7}, {"celsius": 600, "log10_per_second": {"r²SCAN+rVV10": 10.4, "CCSD(T) on a cluster": 10.2, "HSE06-D3(BJ)": 10.4, "rev-vdW-DF2": 11.2, "RPBE": 11.8, "ωB97M-V on a cluster": 10.4}, "spread_in_decades": 1.0}]}]}, "notes": ["Where two minima follow each other on the path, the saddle between them wasn't located. They can differ in conformation or in bonding.", "Si81–O85 parted between intermediate 1 and the path's end, along a rough scan that rose by 0.01 eV at most and stayed below the highest saddle."], "states": {"about": "All of these are r²SCAN+rVV10's, unless a key names another method. An atom's number is its place in the cell, and a bonded neighbour is any atom within about 1.3 times the sum of the covalent radii, which at a saddle can be a mere contact. Energies count from the surface before the step, with any arriving gas far away. An imaginary wavenumber is from DFT's curvature along a direction that the optimiser's model gave, so its size is roughly a lower limit. Stiff vibrations are the harmonic ones above 1300 cm⁻¹, of the atoms around the reacting bonds alone. A slab's gap and edges are those of the whole thin slab at its k-points, surface states and underside included, so they aren't the material's own. Where a molecule has no bound empty level, its LUMO is a state of its box. The dipole is the whole cell's, and is positive where its positive end is on top. Bader's charges are from VASP's smooth valence density, in basins that critic2 found, and in tests lay up to 0.23 e from those of our DFT code (about 6% of Si's, and 10% of H's). ", "in_order": [{"state": "the surface before the step", "is": "a minimum", "lengths_Å": {"Si81–O85": 1.62}, "stiff_vibrations_per_cm": [1442, 1443, 3029, 3106, 3125], "bonded_neighbours_Å": {"Si81": "O85 1.62, O57 1.63, O78 1.63, C113 1.84", "O85": "Si61 1.61, Si81 1.62"}, "bader_charges_e": {"Si81": 3.14, "O85": -1.63}, "gap_eV": {"r²SCAN+rVV10": 6.68, "HSE06-D3(BJ)": 7.36}, "band_edges_from_the_vacuum_eV": {"r²SCAN+rVV10": {"highest_filled": -7.32, "lowest_empty": -0.65}, "HSE06-D3(BJ)": {"highest_filled": -8.14, "lowest_empty": -0.78}}, "dipole_e_Å": 0.76, "angles_deg": {"Si81–O85–Si61": 140}}, {"state": "the arriving gas", "is": "a molecule of H₂O", "lengths_Å": {"O129–H130": 0.96}, "stiff_vibrations_per_cm": [1629, 3778, 3882], "bonded_neighbours_Å": {"O129": "H130 0.96, H131 0.96", "H130": "O129 0.96"}, "bader_charges_e": {"O129": -1.25, "H130": 0.62}, "homo_lumo_gap_eV": {"r²SCAN+rVV10": 7.19, "HSE06-D3(BJ)": 7.95}}, {"state": "the adsorbed complex", "is": "a minimum off the path, the lowest that was found with the gas whole, which may lie at another site", "energy_eV": -0.41, "lengths_Å": {"O129–H130": 0.97, "H131–O86": 2.15, "H130–O85": 2.15}, "stiff_vibrations_per_cm": [1440, 1450, 1638, 3029, 3110, 3126, 3692, 3766], "bonded_neighbours_Å": {"O85": "Si61 1.62, Si81 1.63", "O86": "Si62 1.62, Si82 1.63", "O129": "H130 0.97, H131 0.97", "H130": "O129 0.97", "H131": "O129 0.97"}, "bader_charges_e": {"O85": -1.63, "O86": -1.63, "O129": -1.32, "H130": 0.64, "H131": 0.66, "sum over the atoms from the gas": -0.02}, "gap_eV": {"r²SCAN+rVV10": 6.31, "HSE06-D3(BJ)": 7.29}, "dipole_e_Å": 0.48}, {"state": "the path's start", "is": "a minimum", "energy_eV": -0.32, "lengths_Å": {"Si81–O129": 3.84, "O85–H130": 1.95, "O129–H130": 0.97, "Si81–O85": 1.64}}, {"state": "the saddle", "is": "a saddle", "energy_eV": 1.42, "lengths_Å": {"Si81–O129": 1.85, "O85–H130": 1.04, "O129–H130": 1.47, "Si81–O85": 1.85}, "angles_deg": {"H130–O129–Si81": 76, "O85–Si81–O129": 74, "O129–H130–O85": 124, "Si81–O85–H130": 86}, "imaginary_wavenumber_per_cm": 218, "stiff_vibrations_per_cm": [1447, 1462, 2582, 3013, 3087, 3123, 3846], "bonded_neighbours_Å": {"Si81": "O78 1.63, O57 1.70, O129 1.85, O85 1.85, C113 1.87", "O85": "H130 1.04, Si61 1.67, Si81 1.85", "O129": "H131 0.96, Si81 1.85", "H130": "O85 1.04"}, "bader_charges_e": {"Si81": 3.13, "O85": -1.55, "O129": -1.39, "H130": 0.69, "sum over the atoms from the gas": -0.09}, "gap_eV": {"r²SCAN+rVV10": 5.95, "HSE06-D3(BJ)": 6.58}, "dipole_e_Å": 0.82}, {"state": "intermediate 1", "is": "a minimum", "energy_eV": 1.4, "lengths_Å": {"Si81–O129": 1.75, "O85–H130": 0.98, "O129–H130": 1.73, "Si81–O85": 1.97}}, {"state": "the path's end", "is": "a minimum", "energy_eV": 1.0, "lengths_Å": {"Si81–O129": 1.66, "O85–H130": 0.97, "O129–H130": 1.64, "Si81–O85": 3.29}, "stiff_vibrations_per_cm": [1443, 1462, 3028, 3099, 3156, 3480, 3864], "bonded_neighbours_Å": {"Si81": "O78 1.61, O57 1.61, O129 1.66, C113 1.84", "O85": "H130 0.97, Si61 1.61", "O129": "H131 0.96, Si81 1.66", "H130": "O85 0.97"}, "bader_charges_e": {"Si81": 3.12, "O85": -1.48, "O129": -1.46, "H130": 0.67, "sum over the atoms from the gas": -0.12}, "gap_eV": {"r²SCAN+rVV10": 6.31, "HSE06-D3(BJ)": 6.97}, "dipole_e_Å": 0.98}]}, "structures": {"about": "Positions in Å of the reacting groups and the atoms that hold them, with the vacuum along +z. The minima and saddles are r²SCAN+rVV10's. The slab is periodic in its plane, so two bonded atoms may be printed a cell apart.", "the path's start": "O57 5.40 11.09 11.73; Si61 7.49 13.99 11.79; O78 3.90 13.10 12.41; Si81 5.21 12.25 12.84; O85 6.51 13.25 12.86; C113 5.05 11.58 14.55; O129 7.02 14.35 15.50; H130 6.90 13.93 14.64; H131 7.64 13.77 15.96", "the saddle": "O57 5.57 11.32 11.77; Si61 7.60 13.99 11.73; O78 3.91 13.10 12.42; Si81 5.13 12.26 13.11; O85 6.70 13.21 12.90; C113 4.79 10.81 14.24; O129 5.20 13.45 14.53; H130 6.45 13.70 13.78; H131 5.23 13.02 15.38", "the path's end": "O57 5.62 11.19 11.91; Si61 8.00 13.97 11.58; O78 3.80 12.92 12.49; Si81 4.86 11.89 13.14; O85 8.00 12.71 12.59; C113 4.21 10.69 14.38; O129 5.87 12.86 14.04; H130 7.31 12.71 13.27; H131 5.87 12.69 14.98"}, "notes_on_the_results": {"doubts": ["Another proposed path, which might be lower, came to nothing in DFT. The path has a hump, at which no saddle was found."]}, "run_times": ["search for the lowest product with the learned potential PET-MAD and D3(BJ) (131 atoms): 655 s on 16 vCPUs (AMD EPYC).", "search for the step's paths with the learned potential PET-MAD and D3(BJ) (131 atoms): 2,627 s on 16 vCPUs (AMD EPYC).", "starts for a second search with the learned potential PET-MAD and D3(BJ) (131 atoms): 526 s on 8 vCPUs (AMD EPYC).", "searches for saddles and their ends with a learned potential, and not DFT (131 atoms): 57 s on one shared H100.", "single points on a second search's paths with the learned potential PET-MAD and D3(BJ) (131 atoms): 179 s on 4 vCPUs (AMD EPYC).", "first guesses at the step's saddles with the learned potential PET-MAD and D3(BJ) (131 atoms): 418 s on 16 vCPUs (AMD EPYC).", "relaxations with a learned potential, and not DFT (131 atoms): 49 s on one shared H100.", "checks of the proposed structures with the learned potential PET-MAD and D3(BJ) (131 atoms): 31 s on 8 vCPUs (AMD EPYC).", "single points of a molecule or a capped cluster in HSE06-D3(BJ), ωB97M-V, r²SCAN+rVV10, in a triple-zeta basis, in PySCF, 5 runs (3 to 17 atoms): 12 to 119 s each on 8 vCPUs (AMD EPYC, Intel Xeon).", "CCSD(T) of a molecule or a capped cluster in a triple-zeta basis, with MP2 in a quadruple-zeta one, in PySCF, 2 runs (3 to 14 atoms): 6 to 143 s each on 8 vCPUs (AMD EPYC, Intel Xeon).", "CCSD(T) of a molecule or a capped cluster in a triple-zeta basis, with MP2 in a quadruple-zeta one, in PySCF, 3 runs (17 atoms): 172 to 217 s each on 16 vCPUs (AMD EPYC)."]}